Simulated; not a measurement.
{"formula": "Ba3Hf2O7", "space_group": "I4/mmm", "property": "elastic stiffness", "method": {"name": "r²SCAN, from the stresses under strains of about 1% with the atoms relaxed, at 0 K", "program": "dft", "known_error": "In our tests of r²SCAN on semiconductors and insulators without moments, the bulk modulus was typically 6% from the measured one (167 crystals), and the shear modulus 4%, mostly too high (57)."}, "notes": ["The constants are the independent ones, in Voigt's notation, with x along a and y in the plane of a and b.", "The first three moduli are a polycrystal's, as Hill's means of Reuss's and Voigt's bounds, and they give the sound speeds and the Debye temperature. The hydrostatic bulk modulus is a single crystal's, in the limit of zero pressure. The minimum conductivity is Cahill's estimate of what vibrations alone would carry in the same solid fully disordered, at high temperature, and isn't the crystal's.", "An elastically stable crystal can still have unstable vibrations.", "The values leave out spin–orbit coupling.", "The remaining notes are on the crystal's structure and ground state.", "The gap in r²SCAN is typically 20 to 30% too narrow, by our tests."], "structure": {"cell": {"a": 4.174, "c": 21.812}, "sites": [["Ba", "2a", 0, 0, 0], ["Ba", "4e", 0, 0, 0.1861], ["Hf", "4e", 0, 0, 0.4032], ["O", "2b", 0, 0, 0.5], ["O", "4e", 0, 0, 0.3078], ["O", "8g", 0, 0.5, 0.0958]], "relaxed_in": "r²SCAN", "starting_structure": "a calculated one from the Materials Project"}, "values": {"bulk_modulus_GPa": 135, "shear_modulus_GPa": 74.5, "young_modulus_GPa": 189, "poisson_ratio": 0.27, "elastically_stable": true, "elastic_constants_GPa": {"C11": 277, "C12": 68.9, "C13": 73.1, "C33": 231, "C44": 56.5, "C66": 80.2}, "density_g_per_cm3": 7.7, "hydrostatic_bulk_modulus_GPa": 134, "bulk_modulus_bounds_GPa": [134, 135], "shear_modulus_bounds_GPa": [72.4, 76.7], "universal_anisotropy_index": 0.3, "bulk_over_shear_modulus": 1.81, "young_moduli_along_x_y_z_GPa": [246, 246, 201], "linear_compressibilities_along_x_y_z_per_TPa": [2.28, 2.28, 2.88], "longitudinal_sound_speed_km_per_s": 5.51, "transverse_sound_speed_km_per_s": 3.11, "mean_sound_speed_km_per_s": 3.46, "debye_temperature_K": 410, "minimum_lattice_thermal_conductivity_W_per_m_K": 1.0}, "ground_state": {"method": "r²SCAN", "program": "dft", "energy_above_hull_meV_per_atom": 0, "magnetic_order": "none"}, "run_times": {"this_property": ["r²SCAN relaxation in a fixed cell for the elastic constants, 2 runs (12 atoms, 100 k-points, 8 steps): 21 to 45 s each on 16 vCPUs.", "r²SCAN relaxation in a fixed cell for the elastic constants, 3 runs (12 atoms, 100 k-points): from 12 s (3 steps) to 33 s (7 steps) on 4 vCPUs (AMD EPYC), summing to 76 s.", "Together these used 23 vCPU-minutes."]}}